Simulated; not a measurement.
{"formula": "Er(OH)2Cl", "space_group": "P2_1/m", "property": "large polarons", "method": {"name": "r²SCAN+rVV10, by Fröhlich's model and Feynman's solution of it, from the band masses, the Born charges and the vibrations at Γ, with the response to a field in r²SCAN", "program": "our DFT code", "known_error": "In our tests on six simple semiconductors and halides, the electrons' coupling lay within 20% of the value that follows from measurements in five (listed by Devreese, arXiv:cond-mat/0004497) and was half of it in CuCl (whose measured phonon we took from memory), and holes, edges of d or f bands and compounds of Pb, Bi or Po weren't tested; none of those tests used our PAW files with 4f in the core."}, "notes": ["With 4f held in the core, the band edges are those of the other electrons, and the real crystal may have a 4f level between them.", "Masses are in electron masses, at the polar phonons' energy from each band edge, and α is the Fröhlich coupling. The model leaves out short-range forces, which can trap a carrier whatever its α.", "The remaining notes are on the crystal's structure and ground state.", "Er is calculated as trivalent, with its 4f electrons held in the core, so their moment and levels are left out. Its PAW file is pslibrary's, regenerated with an added f projector that was set by agreement with VASP.", "The gap in r²SCAN+rVV10 is usually too narrow, but the 4f levels that are left out, above all Pr's and Tb's, can really lie inside a wide gap, and make the real one narrower still."], "values": {"electron_frohlich_coupling": 3.37, "electron_polaron_binding_meV": 169, "electron_polaron_mass_m_e": 2.1, "hole_frohlich_coupling": 4.4, "hole_polaron_binding_meV": 224, "hole_polaron_mass_m_e": null, "mean_longitudinal_polar_phonon_meV": 48}, "structure": {"cell": {"a": 6.113, "b": 3.544, "c": 6.541, "beta": 106.14}, "sites": [["Er", "2e", 0.2162, 0.25, 0.3892], ["O", "2e", 0.0476, 0.25, 0.6609], ["O", "2e", 0.6044, 0.25, 0.4085], ["H", "2e", 0.1425, 0.25, 0.8067], ["H", "2e", 0.6247, 0.25, 0.2668], ["Cl", "2e", 0.7298, 0.25, 0.9275]], "relaxed_in": "r²SCAN+rVV10", "starting_structure": "a measured one from the Crystallography Open Database"}, "ground_state": {"method": "r²SCAN+rVV10", "program": "our DFT code", "energy_above_hull_meV_per_atom": 0, "magnetic_order_without_4f_moments": "none"}, "notes_on_the_results": {"notes": ["ε∞ is 3.32 and ε₀ is 9.35, and 1/ε∞ − 1/ε₀, as a mean over directions, is 0.193. The longitudinal polar modes that screen most lie between 19 and 98 meV. One mean stands for them only roughly.", "Electrons, at Γ: the conductivity mass is 0.98, and α uses ⟨√m⟩² = 0.99. Summed over the polar modes, α is 3.37, and with a mean phonon of 48 meV the length √(ħ/2mω) is 9.0 Å. The polaron is bound by 169 meV, and its mass is 2.1.", "Holes, at Γ: the conductivity mass is 1.4, and α uses ⟨√m⟩² = 1.7. Summed over the polar modes, α is 4.40, and with a mean phonon of 48 meV the length √(ħ/2mω) is 6.9 Å. The polaron is bound by 224 meV, and its mass is 6.0. With the band's anisotropy, the coupling adds to the polaron's mass, to first order, as α = 5.94 would in a round band. By direction and band, the masses run from about 0.49 to 3.8 or more, so one mass stands for them only roughly. The polaron's mass counts as no value, since at so strong a coupling it rises steeply with any error in α, and the carrier may trap itself.", "Each band within 0.12 eV of an edge is calculated out to 0.4 Å⁻¹ from it, and interpolated smoothly between the calculated directions. The conductivity mass is from the carriers' mean squared speed in those bands, by Boltzmann's weights. Their kT is set to two fifths of the phonons' energy, so that a parabolic band's current would be carried at that energy.", "For the coupling and the range of masses, a band is taken as a parabola in each direction, which understates α and the polaron's mass where it flattens further out. Where it doesn't reach the phonons' energy, the parabola is fitted where it comes nearest to that, and is rough. In the coupling, a split-off band counts by its Boltzmann factor at 300 K, or is left out if it's over 0.04 eV away and flat in some direction. A polaron's mass is the conductivity mass times the factor that Feynman's whole solution gives for the ellipsoid that best fits its band."]}, "run_times": {"this_property": ["Our DFT code, r²SCAN+rVV10 finite-difference Γ-point phonons with their ground state (12 atoms, 72 k-points): 4.5 min on 16 vCPUs (AMD EPYC).", "Our DFT code, r²SCAN DFPT permittivity and Born charges with their ground state (12 atoms, 72 k-points, 288-point k-mesh for the field's response in a reduced basis, 576-point k-mesh for the sum of the electric susceptibility): 57 s on 16 vCPUs (AMD EPYC).", "Our DFT code, r²SCAN+rVV10 single point with band energies (12 atoms, 72 k-points, bands at 105 k-points): 10 s on 16 vCPUs (Intel Xeon).", "Together these used 89 vCPU-minutes."]}}